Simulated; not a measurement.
{"formula": "C10H12N2O2S", "space_group": "P-1", "property": "orbital make-up of the electronic states", "method": {"name": "r²SCAN+rVV10, with Löwdin's projections of the states", "program": "our DFT code", "known_error": "In our tests on 61 crystals, our DFT code and VASP agreed within 0.05 eV on a centre and 1 point on a share nine times in ten, but another choice of orbitals often changes a share by 10 to 60% of itself, and typically moves a centre by 0.1 eV, or by 0.3 for an early metal's d and 0.7 for a metal's p."}, "notes": ["Our DFT code projects the states on free atoms' orbitals, made orthogonal by Löwdin's method, and our own script averages over energy, so counts and shares are approximate.", "A shell's centre is the mean energy of the middle 80% of its filled states, over all its element's atoms, and its marks are the means around their 10% and 90% points. Its count includes its share of the bonds, so a formally empty shell has one too.", "Energies are from the valence-band top, and states are counted down to −12 eV. A shell may have gaps between its marks, so its centre is a mean and needn't be a level. Weight in a distant band can pull a mark far out, and the centre too.", "The shares of the highest filled and the lowest empty state are means over any states that are degenerate with them. Those within 0.3 eV can differ, since a flatter band nearby can outweigh that state.", "The rest of the states lies in shells that aren't named, such as most elements' outer s, or in no orbital, as between the atoms.", "The remaining notes are on the crystal's structure and ground state.", "In a crystal of molecules, the gap in r²SCAN+rVV10 was typically 35 to 45% narrower than by G₀W₀ in our tests."], "caution": "Some of these results are doubtful; see the notes after them.", "structure": {"cell": {"a": 5.62, "b": 10.112, "c": 10.141, "alpha": 109.39, "beta": 95.83, "gamma": 100.39}, "sites": [["C", "2i", 0.0195, 0.1983, 0.4748], ["C", "2i", 0.0619, 0.9467, 0.7749], ["C", "2i", 0.1216, 0.8458, 0.6596], ["C", "2i", 0.1154, 0.7578, 0.0765], ["C", "2i", 0.1421, 0.9981, 0.2456], ["C", "2i", 0.2225, 0.1418, 0.4943], ["C", "2i", 0.2846, 0.0418, 0.3794], ["C", "2i", 0.2935, 0.5073, 0.3432], ["C", "2i", 0.3433, 0.365, 0.2584], ["C", "2i", 0.403, 0.7186, 0.9063], ["H", "2i", 0.029, 0.7253, 0.4344], ["H", "2i", 0.1714, 0.9833, 0.8799], ["H", "2i", 0.1537, 0.5641, 0.9409], ["H", "2i", 0.1393, 0.488, 0.3971], ["H", "2i", 0.189, 0.2978, 0.175], ["H", "2i", 0.2808, 0.8025, 0.675], ["H", "2i", 0.245, 0.5649, 0.2742], ["H", "2i", 0.3285, 0.1748, 0.6], ["H", "2i", 0.3578, 0.9356, 0.086], ["H", "2i", 0.3876, 0.3036, 0.3242], ["H", "2i", 0.4426, -0.0032, 0.3916], ["H", "2i", 0.4532, 0.5749, 0.4229], ["O", "2i", 0.4476, 0.6047, 0.8086], ["O", "2i", 0.4915, 0.1567, 0.0676], ["N", "2i", 0.2144, 0.8989, 0.1285], ["N", "2i", 0.2156, 0.6738, 0.9698], ["S", "2i", 0.1225, 0.3221, 0.8679]], "relaxed_in": "r²SCAN+rVV10", "starting_structure": "a measured one from the Crystallography Open Database"}, "values": {"filled_shells": {"C 2p": {"electrons_per_atom": 2.7, "centre_eV": -5.14, "lower_mark_eV": -9.7, "upper_mark_eV": -1.4}, "H 1s": {"electrons_per_atom": 0.7, "centre_eV": -5.96, "lower_mark_eV": -10.3, "upper_mark_eV": -3.1}, "O 2p": {"electrons_per_atom": 4.5, "centre_eV": -4.52, "lower_mark_eV": -8.8, "upper_mark_eV": -2.0}, "N 2p": {"electrons_per_atom": 3.7, "centre_eV": -6.18, "lower_mark_eV": -10.6, "upper_mark_eV": -1.3}, "S 3p": {"electrons_per_atom": 4.4, "centre_eV": -1.14, "lower_mark_eV": -4.6, "upper_mark_eV": 0.0}}, "shares_within_0.3_eV_of_the_valence_band_top_percent": {"S 3p": 81, "C 2p": 10, "N 2p": 3, "O 2p": 1, "H 1s": 1, "the rest": 3}, "shares_within_0.3_eV_of_the_conduction_band_bottom_percent": {"C 2p": 55, "S 3p": 14, "N 2p": 13, "O 2p": 11, "H 1s": 1, "the rest": 7}, "shares_of_the_highest_filled_state_percent": {"S 3p": 84, "C 2p": 9, "N 2p": 3, "H 1s": 1, "the rest": 2}, "shares_of_the_lowest_empty_state_percent": {"C 2p": 58, "S 3p": 12, "N 2p": 12, "O 2p": 10, "H 1s": 1, "the rest": 7}}, "ground_state": {"method": "r²SCAN+rVV10", "program": "our DFT code", "energy_above_hull_meV_per_atom": 174, "magnetic_order": "none"}, "notes_on_the_results": {"notes": ["What a shell has below the lowest energy that is counted, as in the 2s bands of N, O and F, is left out, so its count can be short. That limit may run through a band here, so the marks and centres of H 1s and N 2p may depend on it.", "The remaining notes are on the crystal's structure and ground state.", "Its volume ends 8% smaller than in the measured structure from which it began. The calculation leaves out thermal and zero-point expansion."]}, "run_times": {"this_property": ["Our DFT code, r²SCAN+rVV10 single point with density of states (54 atoms, 45 k-points, 360-point k-mesh for the density of states): 80 s on 16 vCPUs (AMD EPYC)."]}}